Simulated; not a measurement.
{"formula": "HgCl2", "space_group": "Pnma", "property": "relaxed structure and ground state", "method": {"name": "LAK", "program": "VASP 6.6.1", "in_general": "The crystal is relaxed with density functional theory in VASP, a plane-wave PAW code, using LAK, a meta-GGA functional, with spin. DFT starts from a learned potential's guess (PET-MAD or PET-OMat) where that lies near the starting structure, and from the starting structure too where the guess goes far. A few collinear magnetic orders are tried wherever a moment survives, and the relaxation keeps the starting symmetry unless such an order lowers it. All this is at 0 K, for perfectly ordered crystals, without zero-point energy, spin–orbit coupling, a Hubbard U or long-range dispersion forces. VASP gives the energies, forces and stresses, and our own optimiser moves the atoms and the cell, with the stress corrected for the finite cutoff."}, "structure": {"cell": {"a": 12.82, "b": 6.003, "c": 4.383}, "sites": [["Hg", "4c", 0.1268, 0.25, 0.0444], ["Cl", "4c", 0.2688, 0.25, 0.3758], ["Cl", "4c", 0.4861, 0.25, 0.791]], "relaxed_in": "LAK", "starting_structure": "a measured one from the Crystallography Open Database", "before_relaxation": {"space_group": "Pnma", "cell": {"a": 12.735, "b": 5.963, "c": 4.325}, "sites": [["Hg", "4c", 0.126, 0.25, 0.05], ["Cl", "4c", 0.255, 0.25, 0.406], ["Cl", "4c", 0.496, 0.25, 0.806]]}}, "values": {"volume_Å3_per_atom": 28.11, "density_g_per_cm3": 5.35, "formation_energy_eV_per_atom": -0.81, "band_gap_eV": 3.25, "least_direct_gap_eV": 3.25, "magnetic_order": "none"}, "measured": ["Measured at an unlisted temperature: a = 12.735 Å, b = 5.963 Å and c = 4.325 Å (Wyckoff, Crystal Structures, volume 1, 1963; COD 9009212). The relaxed volume is 2.7% larger. In the measured cell, the relaxed fractional coordinates put every atom within 0.22 Å of its measured place."], "notes_on_the_results": {"notes": ["Relaxed HgCl₂: space group Pnma, 12 atoms in the primitive cell, 28.11 Å³ per atom, 5.35 g/cm³", "Neighbours: Hg has 2 Cl at 2.33 Å (179° apart) [4 more Cl at 3.37 to 3.45 Å]. Cl1 has 1 Hg at 2.33 Å. Cl2 has 1 Hg at 2.33 Å.", "The strongest bonds, judged by their lengths, form separate HgCl₂ groups, and the shortest contact between those is Cl–Cl at 3.33 Å.", "DFT ends in this structure both from the starting structure and from a learned potential's guess.", "Formation energy: −0.810 eV per atom, from fcc Hg (space group Fm-3m, not its usual form) and Cl₂ molecules.", "Magnetism: no moments survive from a start with parallel spins.", "Band gap (LAK): 3.25 eV, direct, at Γ."]}, "run_times": {"this_calculation": ["VASP, LAK single point, 2 runs (12 atoms, spin-polarised, light settings): 2.3 min (12 k-points) and 2.7 min (18 k-points) on 4 vCPUs (AMD EPYC).", "The learned potential PET-OMat, finite-difference Hessian to precondition DFT's relaxation, 3 runs (12 atoms): 10 to 12 s each on 4 vCPUs (Intel Xeon), summing to 32 s.", "VASP, LAK relaxation, 2 runs (12 atoms, 12 k-points): 9.7 min (8 steps) and 11 min (9 steps) on 4 vCPUs (AMD EPYC).", "VASP, LAK relaxation (12 atoms, 64 k-points, 3 steps): 6.7 min on 16 vCPUs (Intel Xeon).", "VASP, LAK single point with band energies (12 atoms, 30 k-points, bands at 76 k-points): 7.6 min on 16 vCPUs (Intel Xeon).", "Together these used 5.6 vCPU-hours."]}}